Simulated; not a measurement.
{"property": "cleavage", "host": "Ti", "host_structure": "hcp", "plane": "(1 0 -1 1)", "series": ["The cleavage of hcp Ti", "The cleavage of hcp crystals on (1 0 -1 1)"], "definition": "The work of separation is the energy to part the crystal at a cut, per unit area, and so is the sum of the two new faces' energies. The rigid one moves the two sides apart with no atom relaxed, and the traction is its slope with the opening. The cut is the one with the lowest relaxed work that was found in the plane's own cell, and the lowest work also counts any wider cell that was searched. Griffith's toughness is the stress intensity at which a sharp mode-I crack on this plane releases the lowest work, by anisotropic elasticity in plane strain. It is given as a range over the directions of the crack's front. It leaves out lattice trapping and plastic flow, so a ductile metal's real toughness is far higher. The z axis is the plane's normal, so a slab's upper face is (1 0 -1 1).", "method": "r²SCAN in VASP 6.6.1 (a patched build), on 14 atoms that are 15.6 Å thick, in a cell of 2.94 × 5.49 Å at 74°, with about 12.5 Å of vacuum once they're apart. The learned potential PET-MAD ranked 3 cuts of the plane's own cell, and searched the lowest for other forms, in 66 relaxations from shakes and bursts of heat. It searched 2 doubled cells and the 2×2 one likewise, for reconstructions and stepped cuts, in 414 more. r²SCAN then relaxed the starts that are listed, and every value and structure here is DFT's. No atom was added or removed, and a reconstruction of a longer period would be missed. Proposed forms in which a layer peels off, or a whole dense plane of a clean face slides onto other sites, were left out, since in a metastable crystal they begin another phase. The slab's middle, with 2 of its atoms, was held as in the crystal. The rest was relaxed on 72 k-points, and the energy is on 200 k-points, with Methfessel–Paxton smearing of 0.16 eV and, where its faces differ, a dipole correction. A relaxation had that only if the slab has a gap and its two vacuum levels differ by over 1 eV. The closed cell has the same points in the plane, and its cut was opened by lengthening its third vector, with fewer points along that as it opens, which can move the curve's tail by up to 3% of the work. All values are from plane waves to 600 eV and the PAW dataset Ti_sv_GW. Stresses were corrected for the basis's Pulay stress. Moments, parallel on each face, were tried on any d elements among the atoms that lose bonds. A magnetic state is given if it's over 4 meV lower, so where moments are just setting in, a traction can be too high by a few per cent of the peak. PBEsol, RPBE and r²SCAN+rVV10 repeated the key energies, and the traction at r²SCAN's peak, as single points on its structures, strained to their own lattices, but for r²SCAN+rVV10, which is on r²SCAN's. The other functionals had the starting moments of r²SCAN's magnetic states, and tried no others. Bader's charges aren't given, since this crystal's density seems to have maxima between its atoms, each of which critic2 gives to one neighbour by chance. Neighbours are listed out to 3.50 Å, or to 1.22 times the nearest one's distance if that is more, and gaps are those on the k-mesh. There is no spin–orbit coupling, zero-point motion or temperature.", "known_errors": "The main method missed its check against published measurements, most of them taken from abstracts or at second hand: Griffith's toughness was off by 64% (1.3 MPa√m) at the median of 12 measured planes of metallic crystals, and too low in 9, as plastic flow adds to the real one, and the order was right in 60% of the pairs whose measurements differ by over 30%. The plane of lowest toughness was one that is seen to cleave most readily in 36 of 47 crystals. In a sample of planes, a finer k-mesh or a thicker slab moved the work by under 1%, but by 3% where a face reconstructs deeply. Single points in a second code, our DFT code, on the same structures gave most works within 2%, and all within about 4%. With dispersion a slab still attracts its images: twice the vacuum raised such functionals' works by up to 0.013 J/m², which is 3% of a layered crystal's. A harder search of the wider cells was then added wherever a wider form competes, except in metallic elements, but such a plane may have a still lower one. The traction is that of the cut of the lowest rigid work, and on the learned potential another cut's peak is over 10% lower in 4% of planes.", "doubts": ["Some of these results are doubtful; see the notes after them."], "rigid_work_of_separation_J_per_m2": {"r2SCAN": 4.13, "PBEsol": 4.34, "RPBE": 3.65, "r2SCAN+rVV10": 4.53}, "relaxed_work_of_separation_J_per_m2": {"r2SCAN": 3.91, "PBEsol": 4.26, "RPBE": 3.54, "r2SCAN+rVV10": 4.31}, "agreement_on_the_lowest_work": "The methods span 0.77 J/m², or 19% of their mean size.", "peak_traction_GPa": {"r2SCAN": 18.9, "PBEsol": 18.9, "RPBE": 16.5, "r2SCAN+rVV10": 19.8}, "agreement_on_the_traction": "The methods span 3.3 GPa, or 18% of their mean size.", "opening_at_the_peak_r2SCAN_ang": 1.05, "Griffith_toughness_r2SCAN_MPa_sqrt_m": [0.77, 0.78], "stiffness_along_the_normal_r2SCAN_GPa": 187, "cut": {"bonds_broken_in_the_cell": "3 Ti–Ti of 2.87 Å, 4 Ti–Ti of 2.94 Å", "outermost_atoms": "1 Ti on both faces", "gap_between_its_atomic_planes_ang": 1.86, "bonds_broken_per_nm2": 45.1, "rigid_work_per_broken_bond_r2SCAN_eV": 0.57}, "perfect_crystal_r2SCAN": {"space_group": "P6_3/mmc (194)", "conventional_cell_to_which_the_indices_refer": {"a_ang": 2.936, "c_ang": 4.638, "gamma": 120.0}, "atoms": [{"element": "Ti", "neighbours_ang": "6 Ti at 2.872, 6 Ti at 2.936"}]}, "rigid_opening_r2SCAN": {"columns": ["opening_ang", "energy_J_per_m2", "traction_GPa", "largest_moment_muB"], "rows": ["0 | 0.0 | 0.0 | –", "0.15 | 0.08 | 9.7 | –", "0.3 | 0.276 | 15.3 | –", "0.45 | 0.505 | 14.5 | 0.4", "0.6 | 0.734 | 16.1 | 0.55", "0.8 | 1.082 | 18.2 | 0.62", "1.05 | 1.553 | 18.9 | 0.68", "1.4 | 2.195 | 17.2 | 0.73", "1.9 | 2.949 | 12.6 | 0.75", "2.6 | 3.624 | 6.85 | 0.8", "3.6 | 4.032 | 1.91 | 0.86", "apart | 4.132 | – | 0.92"]}, "starts_on_the_coarser_mesh_r2SCAN": [{"start": "the rigid cut", "work_J_per_m2": 4.25}, {"start": "the rigid cut", "cut": {"bonds_broken_in_the_cell": "5 Ti–Ti of 2.87 Å, 4 Ti–Ti of 2.94 Å", "outermost_atoms": "1 Ti on both faces", "gap_between_its_atomic_planes_ang": 0.37}, "work_J_per_m2": 5.28}, {"start": "a trial of moments", "work_J_per_m2": 3.91, "ended": "as the one given"}, {"start": "a shake of the best", "work_J_per_m2": 3.91}], "relaxed_slab_r2SCAN": {"work_function_eV": 4.01, "moment_muB_per_cell": 4.69, "outermost_atoms_of_either_face": [{"element": "Ti", "depth_ang": 0.0, "moved_outwards_ang": -0.1, "moved_sideways_ang": 0.12, "neighbours_ang": "1 Ti at 2.789, 3 Ti at 2.802, 2 Ti at 2.936, 2 Ti at 2.951", "moment_muB": 0.94}, {"element": "Ti", "depth_ang": 0.4, "moved_outwards_ang": -0.13, "moved_sideways_ang": 0.03, "neighbours_ang": "3 Ti at 2.789, 2 Ti at 2.813, 2 Ti at 2.936, 2 Ti at 2.951", "moment_muB": 0.41}, {"element": "Ti", "depth_ang": 2.12, "moved_outwards_ang": 0.01, "moved_sideways_ang": 0.02, "neighbours_ang": "2 Ti at 2.799, 2 Ti at 2.813, 4 Ti at 2.868, 2 Ti at 2.936, 2 Ti at 2.954", "moment_muB": -0.12}, {"element": "Ti", "depth_ang": 2.46, "moved_outwards_ang": 0.04, "moved_sideways_ang": 0.02, "neighbours_ang": "2 Ti at 2.789, 1 Ti at 2.808, 3 Ti at 2.869, 2 Ti at 2.879, 2 Ti at 2.936, 2 Ti at 2.977", "moment_muB": 0.0}], "structure": {"cell_ang": [[2.936, 0.0, 0.0], [1.468, 5.289, 0.0], [0.0, 0.0, 26.2]], "atoms_ang": ["Ti 0.000 -2.117 6.352", "Ti 0.000 0.644 6.751", "Ti 1.468 -1.029 8.472", "Ti 1.468 1.819 8.811", "Ti 2.936 0.226 10.707", "Ti 2.936 3.069 11.080", "Ti 4.404 1.432 12.939", "Ti 4.404 4.280 13.310", "Ti 5.872 2.642 15.169", "Ti 5.872 5.486 15.541", "Ti 7.340 3.893 17.437", "Ti 7.340 6.740 17.777", "Ti 8.808 5.068 19.498", "Ti 8.808 7.828 19.897"]}}, "notes_on_the_results": {"doubts": ["From either of two starts, a single point for PBEsol's value kept under half the moments of the state that it repeats, so it may be another magnetic state's.", "From either of two starts, a single point for RPBE's value kept under half the moments of the state that it repeats, so it may be another magnetic state's.", "In r²SCAN this structure is unstable, or nearly so, even with no load: its lowest phonon is 0.85i THz at q = (0.667, -0.333, 0.5), and its stiffness's least eigenvalue 52 GPa. So the values are those of a crystal that may distort only as far as its cell and symmetry allow.", "r²SCAN gave the host's atoms at the faces moments of up to 0.94 μB, though the crystal isn't a magnet. It tends to overstate metals' magnetism.", "Real hcp Ti is stable, but its calculated phonon at H is slightly imaginary. "]}, "run_times": ["r²SCAN relaxation of the crystal, in VASP (2 atoms): 612 s on 16 vCPUs (AMD EPYC).", "a search of cuts and their faces on the learned potential PET-MAD (14 atoms): 135 s on 16 vCPUs (Intel Xeon).", "r²SCAN relaxation of a slab, in VASP, 3 runs (14 atoms): 1,369 to 4,285 s each on 16 vCPUs (AMD EPYC).", "r²SCAN relaxation of a slab, from a shake, in VASP (14 atoms): 5,461 s on 16 vCPUs (AMD EPYC).", "r²SCAN single point of a slab, in VASP, 4 runs (14 atoms): 454 to 4,696 s each on 16 vCPUs (AMD EPYC, Intel Xeon).", "r²SCAN single point of the closed cell, in VASP (14 atoms): 3,648 s on 16 vCPUs (AMD EPYC).", "r²SCAN single point of a partly opened cut, in VASP, 10 runs (14 atoms): 1,663 to 33,249 s each on 16 vCPUs (AMD EPYC, Intel Xeon).", "PBEsol relaxation of the crystal, in VASP (2 atoms): 144 s on 16 vCPUs (AMD EPYC).", "PBEsol single point of the closed cell, in VASP (14 atoms): 1,559 s on 16 vCPUs (AMD EPYC).", "PBEsol single point of a slab, in VASP, 4 runs (14 atoms): 1,534 to 2,883 s each on 16 vCPUs (AMD EPYC).", "PBEsol single point of a partly opened cut, in VASP, 2 runs (14 atoms): 4,720 to 5,257 s each on 16 vCPUs (AMD EPYC).", "RPBE relaxation of the crystal, in VASP (2 atoms): 90 s on 16 vCPUs (AMD EPYC).", "RPBE single point of the closed cell, in VASP (14 atoms): 1,242 s on 16 vCPUs (AMD EPYC).", "RPBE single point of a slab, in VASP, 3 runs (14 atoms): 1,752 to 2,644 s each on 16 vCPUs (AMD EPYC).", "RPBE single point of a partly opened cut, in VASP, 2 runs (14 atoms): 3,281 to 4,978 s each on 16 vCPUs (AMD EPYC, Intel Xeon).", "r²SCAN+rVV10 single point of the closed cell, in VASP (14 atoms): 1,298 s on 16 vCPUs (Intel Xeon).", "r²SCAN+rVV10 single point of a slab, in VASP, 2 runs (14 atoms): 2,178 to 3,582 s each on 16 vCPUs (AMD EPYC, Intel Xeon).", "r²SCAN+rVV10 single point of a partly opened cut, in VASP (14 atoms): 7,669 s on 16 vCPUs (Intel Xeon).", "a search of faces in a wider cell on the learned potential PET-MAD, 3 runs (28 to 56 atoms): 222 to 581 s each on 16 vCPUs (AMD EPYC, Intel Xeon).", "r²SCAN phonons and stiffness of the unstrained crystal, in VASP (36 atoms): 7,908 s on 32 vCPUs (AMD EPYC)."]}